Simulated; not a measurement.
{"formula": "Bi2V3S6", "space_group": "P6_3/mcm", "property": "relaxed structure and formation energy", "method": {"name": "r²SCAN", "program": "dft", "known_error": "On magnetic metals in our tests, it missed measured formation enthalpies by 0.08 eV per atom and volumes by 2% on average. Its competing phases and elements may have used any of our builds. Put on one zero, their energies agreed within 0.13 meV per atom in nine of ten, but about one magnetic run in fifty ended in another state."}, "notes": ["A learned potential took the relaxation's first steps, and DFT finished it. No distortion of lower symmetry was looked for, except any that an order of spins or orbitals brings, so the crystal may be unstable against one.", "The hull is built from a list of measured and predicted phases of these elements, in the same method. Most of those were relaxed by a learned potential and then loosely by DFT, which in a few left the potential's cell as it was.", "In our tests the cohesive energies of 22 transition metals missed by 0.4 eV per atom on average, and a compound carries its elements' errors in proportion.", "Without spin–orbit coupling, which lowers free atoms of Tl, Pb, Bi and Po, the cohesive energy is too high.", "The states at the Fermi level are averaged over about 0.1 eV.", "A label such as S1 counts that element's sites, in the structure's order.", "Our list of phases has no other structure of this formula, so none was compared.", "Without a U, r²SCAN can turn an insulating sulfide or selenide with moments into a metal, as r²SCAN did GaV₄S₈ in our tests, though most such metals had no gap in HSE06 either.", "r²SCAN can give a metal moments that are too large, or that the real one lacks, and can choose the wrong order."], "caution": "Some of these results are doubtful; see the notes after them.", "structure": {"cell": {"a": 5.619, "c": 16.94}, "sites": [["Bi", "4d", "1/3", "2/3", 0], ["V", "6g", 0.3219, 0, 0.25], ["S", "4e", 0, 0, 0.1616], ["S", "8h", "1/3", "2/3", 0.1666]], "relaxed_in": "r²SCAN", "before_relaxation": {"source": "a guess, made by putting other elements into another crystal's structure, and relaxing or resizing it with learned potentials", "space_group": "P6_3/mcm", "cell": {"a": 5.572, "c": 17.014}, "sites": [["Bi", "4d", "1/3", "2/3", 0], ["V", "6g", 0.3249, 0, 0.25], ["S", "4e", 0, 0, 0.1626], ["S", "8h", "1/3", "2/3", 0.1663]]}}, "values": {"formation_energy_eV_per_atom": -0.904, "energy_above_hull_meV_per_atom": 55, "cohesive_energy_eV_per_atom": 4.2, "band_gap_eV": 0.0, "states_at_fermi_level_per_eV_per_atom": 0.11, "unenhanced_sommerfeld_coefficient_mJ_per_K2_per_mol_of_atoms": 0.26, "density_g_per_cm3": 5.47, "volume_Å3_per_atom": 21.06, "magnetic_order": "antiferromagnetic", "kind_of_order_is_decided_in_this_method": true, "net_moment_μB_per_formula_unit": 0.0, "formation_energy_with_spin_orbit_eV_per_atom": -0.905, "band_gap_with_spin_orbit_eV": 0.0, "states_at_fermi_level_with_spin_orbit_per_eV_per_atom": 0.1, "dimensions_of_bonding": 3, "is_polar": false, "nearest_neighbours_Å": {"V–S": 2.35, "Bi–S": 2.82}, "neighbours": {"Bi": "2 S at 2.82 Å (180° apart) and 3 Bi at 3.24 Å", "V": "6 S (2 at 2.35 and 4 at 2.37 Å) and 6 V (2 at 3.13 and 4 at 3.30 Å) [VS₆ trigonal prism]", "S1": "3 V at 2.35 Å", "S2": "3 V at 2.37 Å and 1 Bi at 2.82 Å"}, "lowest_mixture_of_other_formulas": [{"formula": "V3S4", "space_group": "C2/m", "share_of_atoms": 0.636, "formation_energy_eV_per_atom": -1.304, "structure_is_from": "the Materials Project"}, {"formula": "Bi2S3", "space_group": "Pnma", "share_of_atoms": 0.303, "formation_energy_eV_per_atom": -0.427, "structure_is_from": "the Materials Project"}, {"formula": "Bi", "share_of_atoms": 0.061}], "energy_above_that_mixture_meV_per_atom": 55}, "notes_on_the_results": {"notes": ["The values with spin–orbit coupling rest on a further run, with no atom moved and the spins started along c. All the others leave it out. The coupling's change in the states at the Fermi level is only rough, above all near a band's edge, since its tetrahedra aren't corrected for the bands' curvature. The states vary steeply with energy near the Fermi level, so their average can be far from the density at that level itself.", "Through its 6 S, V shares edges with 6 V. That count leaves out Bi.", "The formation energy is relative to rhombohedral Bi, bcc V and orthorhombic S₈.", "The relaxed crystal is itself among the listed phases, one built by analogy with a form of Bi₂Ta₃S₆.", "In its magnetic order, a distortion shifts atoms by up to 0.03 Å, which is averaged out in the structure that is given."]}, "run_times": {"relaxation_and_ground_state": ["The learned potential PET-OMat, first guess at the structure, which DFT may not use (22 atoms): 9 s on 4 vCPUs (AMD EPYC).", "r²SCAN single point, 3 runs (22 atoms): from 16 s (147 k-points, light settings) to 24 s (32 k-points, spin-polarised) on 4 vCPUs (AMD EPYC), summing to 56 s.", "r²SCAN single point, 17 runs: from 8 s (22 atoms, 196 k-points, light settings) to 4.4 min (22 atoms, 147 k-points, spin-polarised, light settings) on 16 vCPUs (AMD EPYC), summing to 16 min.", "r²SCAN relaxation, 6 runs: from 13 s (22 atoms, 243 k-points, 4 steps) to 2.7 min (22 atoms, 147 k-points, spin-polarised, 10 steps) on 16 vCPUs (AMD EPYC), summing to 6.8 min.", "r²SCAN single point (22 atoms, 32 k-points, spin-polarised): 52 s on 16 vCPUs (AMD EPYC).", "r²SCAN single point with band energies (44 atoms, 150 k-points, bands at 84 k-points, spin-polarised): 2.6 min on 16 vCPUs (AMD EPYC).", "r²SCAN single point with density of states (44 atoms, 30 k-points, 240-point k-mesh for the density of states, spin-polarised): 83 s on 16 vCPUs (AMD EPYC).", "r²SCAN+SOC single point with density of states (44 atoms, 30 k-points, 240-point k-mesh for the density of states): 5.4 min on 16 vCPUs (AMD EPYC).", "Together these used 8.8 vCPU-hours."]}}